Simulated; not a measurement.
{"formula": "MgNi6In6", "space_group": "Immm", "property": "relaxed structure and formation energy", "method": {"name": "r²SCAN", "program": "dft", "known_error": "On magnetic metals in our tests, it missed measured formation enthalpies by 0.08 eV per atom and volumes by 2% on average. Its competing phases and elements may have used any of our builds. Put on one zero, their energies agreed within 0.13 meV per atom in nine of ten, but about one magnetic run in fifty ended in another state."}, "notes": ["A learned potential took the relaxation's first steps, and DFT finished it. No distortion of lower symmetry was looked for, except any that an order of spins or orbitals brings, so the crystal may be unstable against one.", "The hull is built from a list of measured and predicted phases of these elements, in the same method. Most of those were relaxed by a learned potential and then loosely by DFT, which in a few left the potential's cell as it was.", "In our tests the cohesive energies of 22 transition metals missed by 0.4 eV per atom on average, and a compound carries its elements' errors in proportion.", "The states at the Fermi level are averaged over about 0.1 eV.", "A label such as Ni1 counts that element's sites, in the structure's order.", "The formation energy is relative to hcp Mg, ferromagnetic fcc Ni and tetragonal In.", "Our list of phases has no other structure of this formula, so none was compared."], "caution": "Some of these results are doubtful; see the notes after them.", "structure": {"cell": {"a": 5.236, "b": 8.795, "c": 9.056}, "sites": [["Mg", "2a", 0, 0, 0], ["Ni", "4h", 0, 0.2552, 0.5], ["Ni", "8k", 0.25, 0.25, 0.25], ["In", "4g", 0, 0.3185, 0], ["In", "4i", 0, 0, 0.337], ["In", "4j", 0.5, 0, 0.1713]], "relaxed_in": "r²SCAN", "before_relaxation": {"source": "a calculated one from the Alexandria database", "space_group": "Immm", "cell": {"a": 5.295, "b": 8.873, "c": 9.197}, "sites": [["Mg", "2a", 0, 0, 0], ["Ni", "4h", 0, 0.2552, 0.5], ["Ni", "8k", 0.25, 0.25, 0.25], ["In", "4g", 0, 0.3197, 0], ["In", "4i", 0, 0, 0.3368], ["In", "4j", 0.5, 0, 0.1705]]}}, "values": {"formation_energy_eV_per_atom": -0.155, "energy_above_hull_meV_per_atom": 66, "cohesive_energy_eV_per_atom": 3.54, "band_gap_eV": 0.0, "states_at_fermi_level_per_eV_per_atom": 0.4, "unenhanced_sommerfeld_coefficient_mJ_per_K2_per_mol_of_atoms": 0.95, "density_g_per_cm3": 8.48, "volume_Å3_per_atom": 16.04, "magnetic_order": "ferromagnetic", "kind_of_order_is_decided_in_this_method": false, "net_moment_μB_per_formula_unit": 0.88, "dimensions_of_bonding": 3, "is_polar": false, "nearest_neighbours_Å": {"Ni–Ni": 2.62, "Ni–In": 2.65, "Mg–In": 2.8}, "neighbours": {"Mg": "8 In (2 at 2.80, 4 at 3.04 and 2 at 3.05 Å)", "Ni1": "4 Ni at 2.62 Å and 6 In (2 at 2.65, 2 at 2.69 and 2 at 2.70 Å)", "Ni2": "4 Ni at 2.62 Å and 6 In (2 at 2.66 and 4 at 2.68 Å)", "In1": "6 Ni (4 at 2.68 and 2 at 2.70 Å), 1 Mg at 2.80 Å and 7 In (1 at 3.19, 2 at 3.38 and 4 at 3.40 Å)", "In2": "6 Ni (4 at 2.68 and 2 at 2.69 Å), 7 In (1 at 2.95, 2 at 3.02 and 4 at 3.40 Å) and 1 Mg at 3.05 Å", "In3": "6 Ni (2 at 2.65 and 4 at 2.66 Å), 5 In (2 at 3.02, 1 at 3.10 and 2 at 3.38 Å) and 2 Mg at 3.04 Å"}, "shortest_distances_of_other_pairs_Å": {"Mg–Ni": 3.39}, "lowest_mixture_of_other_formulas": [{"formula": "NiIn", "space_group": "P6/mmm", "share_of_atoms": 0.769, "formation_energy_eV_per_atom": -0.222, "structure_is_from": "the Materials Project"}, {"formula": "MgNiIn", "space_group": "Fddd", "share_of_atoms": 0.231, "formation_energy_eV_per_atom": -0.218, "structure_is_from": "Alexandria"}], "energy_above_that_mixture_meV_per_atom": 66}, "notes_on_the_results": {"notes": ["The magnetic order is undecided, since the lowest states are too close to rank with confidence. DFT often gives a metal weak moments that the real one lacks, so this one's may not be real."]}, "run_times": {"relaxation_and_ground_state": ["The learned potential PET-OMat, first guess at the structure, which DFT may not use (13 atoms): 13 s on 4 vCPUs (AMD EPYC).", "r²SCAN single point, 5 runs (13 atoms): from 18 s (45 k-points, spin-polarised) to 54 s (160 k-points, light settings) on 4 vCPUs, summing to 2.5 min.", "r²SCAN single point, 18 runs: from 8 s (13 atoms, 192 k-points, spin-polarised, light settings) to 35 s (26 atoms, 96 k-points, spin-polarised, light settings) on 16 vCPUs, summing to 6.0 min.", "r²SCAN relaxation, 3 runs (13 atoms): from 16 s (500 k-points, 4 steps) to 31 s (500 k-points, spin-polarised, 4 steps) on 16 vCPUs (AMD EPYC), summing to 66 s.", "r²SCAN single point with band energies (13 atoms, 500 k-points, bands at 228 k-points, spin-polarised): 41 s on 16 vCPUs (AMD EPYC).", "Together these used 2.2 vCPU-hours."]}}